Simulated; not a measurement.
{"formula": "C4H2KN3O", "space_group": "P2_1/c", "property": "one free layer's structure and bands, and the energy to peel it off the crystal", "method": {"name": "r²SCAN+rVV10, with HSE06 for the gap that is marked so", "program": "dft", "known_error": "In our tests its exfoliation energies lay within the wide scatter of measurements for three crystals and 35% under the one measurement for a fourth, the gaps of 11 monolayers were on average a fifth narrower than tunnelling spectra give on a substrate (which itself narrows them), and the ionisation energies of three dichalcogenides were within 0.15 eV of the usual values on a substrate, so that with the narrow gaps their affinities came out 0.4 to 0.6 eV too large, while wide-gap BN's ionisation energy was 1.5 eV too small. Those tests were all without HSE06."}, "notes": ["Energies are for each Å² that the layer has in the crystal.", "The layers touch through hydrogen atoms and may be held by hydrogen bonds, which hold none of the crystals in our tests.", "The layer's values leave out spin–orbit coupling.", "The shortest contact between the crystal's layers is O–H.", "The layer was relaxed with about 14 Å of vacuum between its images, keeping its symmetry, and wasn't tested for distortions or unstable vibrations.", "The space group and the ground state are the bulk crystal's, as are the sizes of the errors in the later notes, though their warnings about the method hold for the layer too.", "The remaining notes are on the crystal's structure and ground state.", "The gap in r²SCAN+rVV10 is typically 20 to 30% too narrow, by our tests."], "caution": "Some of these results are doubtful; see the notes after them.", "structure": {"free_layer": {"layer_group_in_its_standard_setting": "p-1", "cell": {"a": 3.677, "b": 8.217, "gamma": 79.05}, "columns": ["element", "x", "y", "height_Å"], "atoms": [["K", 0.8361, 0.3823, -1.969], ["K", 0.1639, 0.6177, 1.969], ["C", 0.2342, 0.7364, -3.257], ["C", 0.4199, 0.999, -2.571], ["C", 0.3818, 0.8373, -2.285], ["C", 0.5212, 0.7625, -1.093], ["C", 0.4788, 0.2375, 1.093], ["C", 0.6182, 0.1628, 2.285], ["C", 0.5801, 0.001, 2.571], ["C", 0.7658, 0.2636, 3.257], ["O", 0.2333, 0.5871, -3.066], ["O", 0.7667, 0.4129, 3.066], ["N", 0.1077, 0.8112, -4.436], ["N", 0.451, 0.1325, -2.879], ["N", 0.6382, 0.6939, -0.121], ["N", 0.3618, 0.3061, 0.121], ["N", 0.549, 0.8675, 2.879], ["N", 0.8923, 0.1888, 4.436], ["H", 0.9456, 0.7486, -4.966], ["H", 0.0243, 0.9356, -4.433], ["H", 0.9757, 0.0644, 4.433], ["H", 0.0544, 0.2514, 4.966]], "relaxed_in": "r²SCAN+rVV10"}, "bulk_crystal": {"cell": {"a": 8.175, "b": 3.748, "c": 19.017, "beta": 94.06}, "sites": [["K", "4e", 0.153, 0.1825, 0.0962], ["C", "4e", 0.167, 0.229, 0.325], ["C", "4e", 0.2432, 0.5616, 0.9365], ["C", "4e", 0.2938, 0.0992, 0.3757], ["C", "4e", 0.4592, 0.1428, 0.3656], ["O", "4e", 0.0183, 0.1936, 0.3365], ["N", "4e", 0.1932, 0.6939, 0.9861], ["N", "4e", 0.2111, 0.117, 0.7655], ["N", "4e", 0.4038, 0.6873, 0.1459], ["H", "4e", 0.124, -0.0146, 0.7342], ["H", "4e", 0.3293, 0.0621, 0.758]], "relaxed_in": "r²SCAN+rVV10", "starting_structure": "a measured one from the Crystallography Open Database"}}, "values": {"exfoliation_energy_meV_per_Å2": null, "exfoliation_energy_without_relaxing_the_layer_meV_per_Å2": 30.8, "layer_band_gap_eV": null, "layer_spacing_in_the_crystal_Å": 9.48, "shortest_contact_between_layers_Å": 1.84}, "ground_state": {"method": "r²SCAN+rVV10", "program": "dft", "energy_above_hull_meV_per_atom": 193, "magnetic_order": "none"}, "notes_on_the_results": {"notes": ["The state of the free layer is in doubt, since its cell was still changing at our limit on its steps. So the relaxed layer's figures are unreliable, and none is given as a value. Its structure is given as its runs left it.", "The layer changes its shape when it's freed, with atoms moving by up to 0.7 Å.", "Where the edges lie is less sure than the gap, since other valleys may come close.", "In HSE06, by the DFT code, at the same positions and without spin–orbit coupling, the layer's gap is 4.92 eV, direct or nearly so. The crystal's gap in HSE06 is 5.08 eV.", "The lowest empty level lies so near the vacuum's that it may be a diffuse state, which spreads out from the layer's faces. Its depth, and so the gap and the affinity, can depend much on the functional."]}, "run_times": {"this_property": ["r²SCAN+rVV10 single point, 11 runs: from 7 s (22 atoms, 18 k-points, cell with vacuum) to 27 s (44 atoms, 36 k-points) on 16 vCPUs (AMD EPYC), summing to 3.0 min.", "r²SCAN+rVV10 relaxation in a fixed cell, 14 runs: from 16 s (22 atoms, 18 k-points, cell with vacuum, 9 steps) to 47 s (44 atoms, 36 k-points, 9 steps) on 16 vCPUs (AMD EPYC), summing to 5.3 min.", "r²SCAN+rVV10 single point with band energies, 2 runs (22 atoms, 18 k-points, cell with vacuum): 11 s (bands at 16 k-points) and 24 s (bands at 70 k-points) on 16 vCPUs (AMD EPYC).", "HSE06 single point with band energies (22 atoms, 15 k-points, bands at 1 k-point, cell with vacuum): 13 s on 32 vCPUs (AMD EPYC).", "HSE06 single point with band energies (44 atoms, 15 k-points, bands at 3 k-points): 40 s on 16 vCPUs (AMD EPYC).", "Together these used 2.7 vCPU-hours."]}}